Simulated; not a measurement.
{"material": "amorphous Mg₀.₇B₀.₃O₁.₁₅ on monolayer WS₂", "family": "amorphous insulators on monolayer channels", "design": {"channel": "WS2", "host": "Mg", "guest": "B", "share": 0.3, "nitrogen": 0}, "what": "band alignment of amorphous Mg₀.₇B₀.₃O₁.₁₅ and monolayer WS₂, as the mean of 16 stacks", "method": "A stack is periodic, with one perfect trigonal prismatic sheet of 12 formula units between the two faces of a film of the insulator. The film was melted and quenched alone by the learned potential PET-MAD, with every mass set to 25 u, and four hydrogens on each face, which extra anions balance (two H₂O in an oxide). Restraints kept it within 21 Å, the anions apart, and each hydrogen on an anion near its face. That potential, with D3's dispersion, laid the sheet on the film and set the stack's height. Then r²SCAN+rVV10 relaxed its atoms for up to about eight steps at Γ, and r²SCAN at one other k-point lined up the sheet and the film's middle by the potentials at their atoms. The insulator's edges are medians over 6 cells of the glass alone, which PET-MAD quenched and r²SCAN relaxed. They are from PBE0 with 1/ε∞ of exact exchange, in one snapshot of PET-MAD's zero-point and 300 K vibrations. The sheet is cut from the 2H crystal, as r²SCAN+rVV10 relaxes that. Its edges are the free sheet's in HSE06, each moved as spin–orbit coupling moves r²SCAN's. The code is our DFT code, but for the crystal, the spin–orbit shifts and the glass's ε∞, which are VASP's. The optical permittivity is from r²SCAN in VASP.", "check_against_measurements": {"summary": "This method failed its check, against 20 barriers for holes by photoemission on MoS₂ and WS₂ of one or more layers. A change of insulator was 1.31 eV off (root mean square), where 0.5 was allowed and predicting no change gives 1.28. The values were 1.0 eV off, and the worst, one each of TiO₂ and ZnO, 2.5 eV. Three changes of channel on silica were 0.95 eV off, against 0.57. Six conduction edges by internal photoemission were from 0.4 eV too low to 1.4 eV too high. These figures are from before hydrogen was tethered to the anions in the melt. The channel's gap, which the barrier for electrons subtracts, is unchecked, as are the density, the permittivity and the bonds.", "properties": {}}, "caveats": ["The barriers rest on the dipoles of the film's faces, which the potential and the assumed amount of hydrogen set, and the standard errors leave that out. The potential feels no long-range field, and nothing keeps a film unpolarised. So a stack's barriers are for the film's middle, between faces whose own can differ by 2 eV. An insulator that is grown on a sheet may meet it quite differently, and its screening of the sheet's gap isn't included.", "A stack has a gap if r²SCAN gives it over 0.3 eV at its one k-point. The others are averaged in, and the mean is unsound if they are the majority.", "By our own rule, a cell is partly crystallised if its cations' strongest Bragg peak is over half a perfect crystal's. Glassy ones have 0.15 to 0.4 of it, and some lie between.", "The hybrid's gaps of these glasses can miss those of real films by about 2 eV either way. Silica's is 9.9 eV against a measured 8.9 (Afanas'ev and Stesmans, 2000).", "The quick quench leaves defects in some films, such as molecules of water, or silicon with under four anions."], "percent_of_stacks_with_a_gap": 100.0, "channel_gap_ev": 2.09, "values": {"electron_barrier_ev": 3.022, "hole_barrier_ev": 1.932, "insulator_gap_ev": 7.044, "density_g_cm3": 2.646, "optical_permittivity": 2.566}, "standard_errors_of_sampling": {"electron_barrier_ev": 0.093, "hole_barrier_ev": 0.121, "insulator_gap_ev": 0.113, "density_g_cm3": 0.029, "optical_permittivity": 0.017}, "standard_deviation_between_stacks_ev": 0.331, "with_the_glass_edges_from": {"r2scan": {"electron_barrier_ev": 2.127, "hole_barrier_ev": 0.042}, "hse06": {"electron_barrier_ev": 2.366, "hole_barrier_ev": 0.876}, "dielectric_dependent_pbe0_at_rest": {"electron_barrier_ev": 3.126, "hole_barrier_ev": 2.211}}, "partly_crystallised_but_counted_with_the_rest": {"stacks": "0 of 16", "cells_of_the_glass": "0 of 6"}, "estimate_for_four_sheets": {"how": "No such stack was calculated. Four free sheets' edges are placed by the potentials at their outermost sheet's atoms, in the monolayer's line-up. They are from a 6×6 k-mesh, which can widen the gap by about 0.1 eV.", "electron_barrier_ev": 3.057, "hole_barrier_ev": 2.313, "channel_gap_ev": 1.674}, "definitions": "The barrier for holes is the channel's valence edge less the insulator's, and that for electrons is the insulator's conduction edge less the channel's. By our own rule, the glass's valence edge passes over one filled level for every 20 anions, which in oxides usually puts it 0.2 to 0.7 eV under the highest, and with nitrogen can put it further. Its conduction edge passes over up to as many empty levels that are spread over fewer than ten atoms.", "run_times": ["r²SCAN and HSE06 on the channel in our DFT code, 2 runs (3 to 12 atoms): 22 to 28 s each on 16 vCPUs (AMD EPYC, Intel Xeon).", "melt, quench and vibrations of the glass with PET-MAD, 6 runs (129 atoms): 2,353 to 2,825 s each on 4 vCPUs (AMD EPYC).", "r²SCAN relaxation of the glass in our DFT code, 6 runs (129 atoms): 136 to 597 s each on 16 vCPUs (AMD EPYC, Intel Xeon).", "levels of the glass in our DFT code, once with HSE06 and twice with dielectric-dependent PBE0, 6 runs (129 atoms): 251 to 660 s each on 16 vCPUs (Intel Xeon).", "melt and quench of the film with PET-MAD, 16 runs (156 atoms): 1,926 to 3,214 s each on 4 vCPUs (AMD EPYC).", "relaxation of the sheet on the film with PET-MAD and D3, 16 runs (192 atoms): 480 to 947 s each on 4 vCPUs (AMD EPYC, Intel Xeon).", "r²SCAN+rVV10 relaxation of the stack in our DFT code, 16 runs (192 atoms): 54 to 220 s each on 16 vCPUs (AMD EPYC, Intel Xeon)."]}